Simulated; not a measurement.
{"film": "amorphous Ga–Zn oxide (Ga:Zn = 1:2)", "defect": "one H in an oxygen vacancy", "method": "Plane-wave PAW DFT in VASP 6.6.1, with the potentials In_d, Ga_d_GW, Zn, O and H, at 450 eV, in a periodic amorphous cell of about 72 metal atoms, made self-consistent at the one k-point (¼, ¼, ¼). Each run begins with a rough one in PBEsol, which in a charged cell gives a BRMIX warning, as it starts from neutral atoms. Every run is a single point at a structure that r²SCAN relaxed in our DFT code, in a cell that a learned potential had quenched. A defect's structure is a minimum from a search about one site. It needn't be the lowest there, nor its charge the stable one. The cell has one defect for about 100 O, and a uniform background cancels any charge. Its O are matched to the perfect film's by the least movement, which also names any vacant site, and a distance from the defect is from the nearest of that site and its H. r²SCAN and LAK are meta-GGAs, and HSE06 is a screened hybrid. A quadrupole coupling, as NMR sees it, is C_Q = eQV_zz/h, where V_zz is the largest principal value in size of the electric field gradient at the nucleus, with the atoms at rest and no spin. η is that tensor's asymmetry, from 0 to 1, and near 1 the sign of C_Q means little. Q is 2.85783 for ²H, −25.58 for ¹⁷O, 772 for ¹¹⁵In, 107 for ⁷¹Ga and 122 for ⁶⁷Zn, in mb (Pyykkö, Mol. Phys. 116, 1328, 2018), the last good to 8%. The cores are frozen, so their polarisation is left out. The atoms described are any H, any hydroxyl's O, the nearest metal to any H on metal and, where electrons are trapped, the nearby metal or pair of metals whose spheres gain most s electrons in r²SCAN. Beside an H, those must also match the metals that hold the electrons in our DFT code. If that leaves no O or no metal, the most changed one is added, which is that within 4 Å whose 1s level the defect moves most, up or down. In, Ga and Zn count as bonded to O within 2.65, 2.35 and 2.5 Å, and to H within 2.45, 2.2 and 2.25, and H to O within 1.3.", "film's_making": "The film is modelled by 7 cubic, periodic and stoichiometric cells of 156 atoms, with no surface and no hydrogen of their own. A learned potential cooled each from a melt, at 30 K/ps from 1,900 to 700 K, at no pressure. Most compositions were cooled more slowly, but those like this one then tend to crystallise. 1 more of this film's cells was dropped for beginning to crystallise. r²SCAN relaxed the cells to zero pressure, though a cube keeps a shear stress of about 1 GPa, and aged them: it put a vacancy (neutral, and +2) or a proton at each O, or a hydride beside each metal atom, relaxed, undid that and relaxed again, and kept any form that was over 0.04 eV lower with no O–O or metal–metal bond. A wider search can still find lower ones. A sputtered or ALD film isn't made so, and its structure may differ.", "known_errors": "Against PySCF's r²SCAN with all electrons in 11 small molecules, the gradients at In, Ga and Zn were on average 10 to 12% too small with the usual potentials, and 2 to 4% with semicore ones, which free the next s and p shells. With either they were about 4% too small at O, and 3% too large at H. In four cells of amorphous InGaZnO₄, semicore potentials raised In's by 10%, Ga's by 9% and Zn's by 4%. No value here is corrected for that. In five defects' cells with the usual potentials, a cutoff of 600 eV or four k-points moved an element's in r²SCAN by under 1% on average. No larger cell was tried, and no second code has repeated a film.", "lab_check": "Against seven measured couplings of Zn, Ga and O in crystalline oxides and hydroxides, r²SCAN's median miss was 20%, which misses our bar of 15%, LAK's 20% and HSE06's 18%. r²SCAN's were 20 to 26% too small at three Ga, 43% at the one Zn, and up to 17% too large at three O. With semicore potentials, which we tried afterwards, its median miss was 18%. We found none at In or H, or in a film.", "series": "Quadrupole couplings: single H atoms in oxygen vacancies in amorphous Ga–Zn oxide (Ga:Zn = 1:2)", "cell": {"name": "cell 4, site 104", "atoms_with_no_defect": "Ga24 Zn48 O84", "side_Å": 12.56, "film's_density_g/cm³": 5.14}, "charge": "+1", "hydrogen_is": "H on metal", "metals_about_the_vacant_site_in_the_perfect_film": "Zn4", "atoms_within_4_Å_of_the_defect_or_described_below,_by_their_numbers_in_this_cell,_xyz_in_Å": "the vacant site: -0.21 0.47 -0.19; H 155: 0.00 0.00 0.00; Zn 41: 1.00 -0.02 -1.33; Zn 62: 0.74 0.39 1.48; Zn 40: -2.05 0.76 0.81; Zn 49: -0.46 2.61 -1.22; O 118: -0.74 1.47 2.11; O 89: 0.42 1.55 -2.48; O 93: -2.11 2.42 -0.14; O 78: 1.22 -1.77 -2.06; O 108: 0.20 -2.96 0.43; O 122: 2.71 0.94 -1.12; O 101: 1.51 -1.09 2.46; O 124: -2.75 -0.97 1.07; O 87: 2.12 1.67 1.73; Zn 34: -1.78 -2.72 0.70; Ga 0: 1.73 -2.60 1.41; Zn 37: -1.02 3.35 1.50; O 145: -1.92 -2.53 -1.32; Ga 12: -0.22 -2.95 -1.82; O 99: 0.09 4.09 -0.03; Ga 18: 3.14 2.07 0.33; Zn 66: 2.36 1.93 -2.86", "about_this_form": ["A wider search in r²SCAN has since found a lower form at this site and charge."], "nuclei": [{"nucleus": "²H of atom 155", "is": "an H on metal", "neighbours_(and_how_many_O_each_metal_has)": "Zn at 1.66 Å (3 O), Zn at 1.71 Å (3 O); nearest O at 2.68 and 2.96 Å", "C_Q_MHz": {"r²SCAN": 0.051, "LAK": 0.053, "HSE06": 0.053}, "η": {"r²SCAN": 0.71, "LAK": 0.7, "HSE06": 0.72}}, {"nucleus": "¹⁷O of atom 89", "is": "the most changed O within 4 Å", "neighbours_(and_how_many_O_each_metal_has)": "Zn at 1.87 Å (3 O), Zn at 2.01 Å (4 O), Zn at 2.03 Å (3 O), Zn at 2.03 Å (5 O)", "from_the_defect_Å": 2.61, "in_the_perfect_film": "Zn at 1.94 Å (4 O), Zn at 1.95 Å (4 O), Zn at 1.97 Å (5 O), Zn at 2.02 Å (4 O)", "moved_from_there_Å": 0.14, "in_the_perfect_film_in_r²SCAN": {"C_Q_MHz": -2.5, "η": 0.63}, "C_Q_MHz": {"r²SCAN": -3.29, "LAK": -3.15, "HSE06": -3.35}, "η": {"r²SCAN": 0.69, "LAK": 0.61, "HSE06": 0.71}}, {"nucleus": "⁶⁷Zn of atom 41", "is": "the nearest metal to an H on metal", "neighbours": "O at 1.91, 1.97 and 2.03 Å; H at 1.66 Å; nearest metal Zn at 2.83 Å", "from_the_defect_Å": 1.66, "in_the_perfect_film": "O at 1.89, 1.92, 2.02 and 2.03 Å; nearest metal Zn at 2.74 Å", "moved_from_there_Å": 0.25, "in_the_perfect_film_in_r²SCAN": {"C_Q_MHz": -22.1, "η": 0.68}, "C_Q_MHz": {"r²SCAN": 15.2, "LAK": 15.7, "HSE06": 15.8}, "η": {"r²SCAN": 0.97, "LAK": 0.92, "HSE06": 0.94}}], "other_atoms_within_4_Å": {"columns": "the atom (and its neighbours), its distance from the defect in Å, C_Q in MHz in the perfect film in r²SCAN, the same here in r²SCAN, LAK and HSE06, and η here in r²SCAN", "rows": ["Zn 62 (3 O and 1 H, was 4 O) 1.71 28.2 18.7 18.8 18.9 0.46", "Zn 40 (3 O) 2.12 48.4 46.1 46.6 46.9 0.55", "Zn 49 (3 O, was 4 O) 2.38 30.4 46.6 47.4 47.5 0.61", "O 118 (Zn4) 2.56 -1.63 2.07 1.98 2.12 0.77", "O 93 (Zn4) 2.72 2.15 3.55 3.30 3.62 0.25", "O 78 (GaZn3) 2.98 -2.46 -2.45 -2.36 -2.56 0.65", "O 108 (Ga2Zn2) 3.00 -3.59 -3.69 -3.52 -3.81 0.41", "O 122 (Ga2Zn2) 3.08 2.50 2.07 1.92 2.17 0.85", "O 101 (GaZn3) 3.09 -2.11 2.16 2.08 2.23 0.61", "O 124 (Zn4) 3.10 1.96 2.17 2.03 2.25 0.90", "O 87 (GaZn2, was GaZn3) 3.20 -3.36 4.80 4.45 4.99 0.32", "Zn 34 (4 O) 3.33 16.1 -15.5 15.9 -16.2 0.98", "Ga 0 (4 O) 3.42 -12.1 11.6 11.7 12.2 0.90", "Zn 37 (4 O) 3.44 24.3 31.9 32.6 32.2 0.44", "O 145 (Ga2Zn) 3.44 -4.47 4.47 4.07 4.66 0.94", "Ga 12 (5 O) 3.47 22.0 21.0 21.3 21.5 0.48", "O 99 (Zn4) 3.64 2.67 2.36 2.26 2.39 0.66", "Ga 18 (4 O) 3.75 19.1 21.6 21.6 22.6 0.38", "Zn 66 (4 O) 3.98 37.1 34.5 35.1 34.7 0.29"]}, "run_times": ["r²SCAN ground state, with core levels and field gradients, in VASP, 2 runs (156 atoms): 450 to 521 s each on 16 vCPUs (AMD EPYC, Intel Xeon).", "LAK ground state, with core levels and field gradients, in VASP (156 atoms): 645 s on 16 vCPUs (AMD EPYC).", "HSE06 ground state, with core levels and field gradients, in VASP (156 atoms): 2,243 s on 16 vCPUs (AMD EPYC)."]}